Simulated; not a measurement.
{"formula": "HfZr5P6", "space_group": "C2/m", "property": "relaxed structure and formation energy", "method": {"name": "r²SCAN", "program": "dft", "known_error": "On compounds other than oxides and halides in our tests, it missed measured formation enthalpies by 0.06 eV per atom and volumes by 1.6% on average. Its competing phases and elements may have used any of our builds. Put on one zero, their energies agreed within 0.13 meV per atom in nine of ten, but about one magnetic run in fifty ended in another state."}, "notes": ["A learned potential took the relaxation's first steps, and DFT finished it. No distortion of lower symmetry was looked for, except any that an order of spins or orbitals brings, so the crystal may be unstable against one.", "The values with spin–orbit coupling rest on a further run, with no atom moved. All the others leave it out.", "The hull is built from a list of measured and predicted phases of these elements, in the same method. Most of those were relaxed by a learned potential and then loosely by DFT, which in a few left the potential's cell as it was.", "In our tests the cohesive energies of 22 transition metals missed by 0.4 eV per atom on average, and a compound carries its elements' errors in proportion.", "The states at the Fermi level are averaged over about 0.1 eV.", "A label such as Zr1 counts that element's sites, in the structure's order.", "The formation energy is relative to hcp Hf, ω-Zr (lower in r²SCAN than its usual form) and black P (measured enthalpies usually start from red P or else from white P, which lies higher).", "Our list of phases has no other structure of this formula, so none was compared."], "values": {"formation_energy_eV_per_atom": -1.489, "energy_above_hull_meV_per_atom": 49, "cohesive_energy_eV_per_atom": 6.08, "band_gap_eV": 0.0, "states_at_fermi_level_per_eV_per_atom": 0.44, "unenhanced_sommerfeld_coefficient_mJ_per_K2_per_mol_of_atoms": 1.04, "density_g_per_cm3": 6.17, "volume_Å3_per_atom": 18.4, "magnetic_order": "none", "formation_energy_with_spin_orbit_eV_per_atom": -1.489, "band_gap_with_spin_orbit_eV": 0.0, "states_at_fermi_level_with_spin_orbit_per_eV_per_atom": 0.44, "dimensions_of_bonding": 3, "is_polar": false, "nearest_neighbours_Å": {"Hf–P": 2.62, "Zr–P": 2.64}, "neighbours": {"Hf": "6 P at 2.62 Å and 12 Zr (2 at 3.72, 2 at 3.73 and 8 at 3.74 Å) [HfP₆ octahedron]", "Zr1": "6 P (4 at 2.64 and 2 at 2.66 Å), 10 Zr (2 at 3.71, 4 at 3.74 and 4 at 3.75 Å) and 2 Hf at 3.73 Å [ZrP₆ octahedron]", "Zr2": "6 P (4 at 2.64 and 2 at 2.65 Å), 9 Zr at 3.72 to 3.75 Å and 3 Hf (1 at 3.72 and 2 at 3.74 Å) [ZrP₆ octahedron]", "Zr3": "6 P (2 at 2.64 and 4 at 2.65 Å), 10 Zr at 3.71 to 3.78 Å and 2 Hf at 3.74 Å [ZrP₆ octahedron]", "P1": "1 Hf at 2.62 Å and 5 Zr (4 at 2.65 and 1 at 2.66 Å)", "P2": "1 Hf at 2.62 Å and 5 Zr (4 at 2.64 and 1 at 2.65 Å)"}, "lowest_mixture_of_other_formulas": [{"formula": "ZrP", "space_group": "P6_3/mmc", "share_of_atoms": 0.667, "formation_energy_eV_per_atom": -1.557, "structure_is_from": "the Materials Project"}, {"formula": "HfZrP2", "space_group": "P6_3mc", "share_of_atoms": 0.333, "formation_energy_eV_per_atom": -1.501, "structure_is_from": "OQMD"}], "energy_above_that_mixture_meV_per_atom": 49}, "structure": {"cell": {"a": 6.469, "b": 11.201, "c": 6.465, "beta": 109.46}, "sites": [["Hf", "2a", 0, 0, 0], ["Zr", "2d", 0, 0.5, 0.5], ["Zr", "4g", 0, 0.3325, 0], ["Zr", "4h", 0, 0.1687, 0.5], ["P", "4i", 0.2475, 0, 0.751], ["P", "8j", 0.248, 0.165, 0.2482]], "relaxed_in": "r²SCAN", "before_relaxation": {"source": "a calculated one from the Alexandria database", "space_group": "C2/m", "cell": {"a": 6.459, "b": 11.241, "c": 6.485, "beta": 109.53}, "sites": [["Hf", "2a", 0, 0, 0], ["Zr", "2d", 0, 0.5, 0.5], ["Zr", "4g", 0, 0.3323, 0], ["Zr", "4h", 0, 0.1692, 0.5], ["P", "4i", 0.2472, 0, 0.7509], ["P", "8j", 0.2478, 0.1648, 0.2481]]}}, "notes_on_the_results": {"notes": ["Through its 6 P, Hf shares edges with 12 Zr, and corners with 6 Zr. Through their 6 P, Zr1 and Zr3 each share edges with 2 Hf and 10 Zr, and corners with 2 Hf and 4 Zr (Zr–P–Zr 178 to 179°). Through its 6 P, Zr2 shares edges with 3 Hf and 9 Zr, and corners with 6 Zr (Zr–P–Zr 178 to 179°).", "No lower state came from starting with parallel spins."]}, "run_times": {"relaxation_and_ground_state": ["The learned potential PET-MAD, first guess at the structure, which DFT may not use (12 atoms): 9 s on 4 vCPUs (Intel Xeon).", "r²SCAN single point, 2 runs (12 atoms): 11 s (36 k-points, spin-polarised) and 16 s (180 k-points, light settings) on 4 vCPUs (AMD EPYC).", "r²SCAN single point, 3 runs (12 atoms): from 11 s (180 k-points, spin-polarised, light settings) to 14 s (8×8×8 k-mesh) on 16 vCPUs (AMD EPYC), summing to 36 s.", "r²SCAN relaxation, 2 runs (12 atoms): 16 s (192 k-points, 5 steps) and 27 s (8×8×8 k-mesh, 4 steps) on 16 vCPUs (AMD EPYC).", "r²SCAN single point with band energies (12 atoms, 6×6×6 k-mesh, bands at 282 k-points): 18 s on 16 vCPUs (AMD EPYC).", "r²SCAN single point with density of states (12 atoms, 100 k-points, 800-point k-mesh for the density of states): 13 s on 16 vCPUs (AMD EPYC).", "r²SCAN+SOC single point with density of states (12 atoms, 100 k-points, 800-point k-mesh for the density of states): 36 s on 16 vCPUs (AMD EPYC).", "Together these used 41 vCPU-minutes."]}}